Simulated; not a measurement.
{"formula": "V3Fe2Pt3", "space_group": "Immm", "property": "relaxed structure and formation energy", "method": {"name": "r²SCAN", "program": "dft", "known_error": "On magnetic metals in our tests, it missed measured formation enthalpies by 0.08 eV per atom and volumes by 2% on average. Its competing phases and elements may have used any of our builds. Put on one zero, their energies agreed within 0.13 meV per atom in nine of ten, but about one magnetic run in fifty ended in another state."}, "notes": ["A learned potential took the relaxation's first steps, and DFT finished it. No distortion of lower symmetry was looked for, except any that an order of spins or orbitals brings, so the crystal may be unstable against one.", "The values with spin–orbit coupling rest on a further run, with no atom moved and the spins started along c. All the others leave it out.", "The hull is built from a list of measured and predicted phases of these elements, in the same method. Most of those were relaxed by a learned potential and then loosely by DFT, which in a few left the potential's cell as it was.", "In our tests the cohesive energies of 22 transition metals missed by 0.4 eV per atom on average, and a compound carries its elements' errors in proportion.", "The states at the Fermi level are averaged over about 0.1 eV.", "A label such as V1 counts that element's sites, in the structure's order.", "The formation energy is relative to bcc V, ferromagnetic bcc Fe and fcc Pt.", "Our list of phases has no other structure of this formula, so none was compared.", "r²SCAN puts the magnetic metals Cr, Fe and Co too low in energy beside many of their compounds, so one that has been made can seem unstable, most of all where that element is among its competing phases. In our tests, the formation energies of CoSb, Co₂P, Zr₂Co, HfCo₂, FeGe, FeSi and Cr₃Si lay about 0.1 to 0.2 eV per atom above measured ones, but those of Pt's alloys with Cr or Fe (CrPt₃, FePt, FePt₃ and Fe₃Pt) lay about as far below.", "r²SCAN can give a metal moments that are too large, or that the real one lacks, and can choose the wrong order.", "r²SCAN's large moments on V made several metals' volumes over 5% too large in our tests."], "structure": {"cell": {"a": 3.816, "b": 3.932, "c": 14.858}, "sites": [["V", "2a", 0, 0, 0], ["V", "4j", 0.5, 0, 0.3631], ["Fe", "4i", 0, 0, 0.2496], ["Pt", "2c", 0.5, 0.5, 0], ["Pt", "4j", 0.5, 0, 0.1277]], "relaxed_in": "r²SCAN", "before_relaxation": {"source": "a calculated one from the Alexandria database", "space_group": "Immm", "cell": {"a": 3.79, "b": 3.835, "c": 15.052}, "sites": [["V", "2a", 0, 0, 0], ["V", "4j", 0.5, 0, 0.3628], ["Fe", "4i", 0, 0, 0.2504], ["Pt", "2c", 0.5, 0.5, 0], ["Pt", "4j", 0.5, 0, 0.1282]]}}, "values": {"formation_energy_eV_per_atom": -0.437, "energy_above_hull_meV_per_atom": 77, "cohesive_energy_eV_per_atom": 5.49, "band_gap_eV": 0.0, "states_at_fermi_level_per_eV_per_atom": 0.66, "unenhanced_sommerfeld_coefficient_mJ_per_K2_per_mol_of_atoms": 1.56, "density_g_per_cm3": 12.66, "volume_Å3_per_atom": 13.94, "magnetic_order": "ferrimagnetic", "kind_of_order_is_decided_in_this_method": true, "net_moment_μB_per_formula_unit": 3.79, "formation_energy_with_spin_orbit_eV_per_atom": -0.433, "band_gap_with_spin_orbit_eV": 0.0, "states_at_fermi_level_with_spin_orbit_per_eV_per_atom": 0.66, "dimensions_of_bonding": 3, "is_polar": false, "nearest_neighbours_Å": {"V–Fe": 2.55, "Fe–Pt": 2.63, "V–Pt": 2.69, "Pt–Pt": 2.73}, "neighbours": {"V1": "8 Pt (4 at 2.69 and 4 at 2.74 Å) and 4 V at 2.83 Å [cuboctahedron]", "V2": "4 Fe (2 at 2.55 and 2 at 2.58 Å), 6 Pt (4 at 2.74 and 2 at 2.79 Å) and 2 V at 2.83 Å [cuboctahedron]", "Fe": "4 V (2 at 2.55 and 2 at 2.58 Å), 4 Pt (2 at 2.63 and 2 at 2.68 Å) and 4 Fe at 2.74 Å [cuboctahedron]", "Pt1": "4 Pt at 2.73 Å and 8 V (4 at 2.74 and 4 at 2.79 Å) [cuboctahedron]", "Pt2": "4 Fe (2 at 2.63 and 2 at 2.68 Å), 6 V (2 at 2.69 and 4 at 2.74 Å) and 2 Pt at 2.73 Å [cuboctahedron]"}, "lowest_mixture_of_other_formulas": [{"formula": "VPt", "space_group": "Pmma", "share_of_atoms": 0.717, "formation_energy_eV_per_atom": -0.678, "structure_is_from": "the Materials Project"}, {"formula": "Fe8Pt", "space_group": "R-3", "share_of_atoms": 0.15, "formation_energy_eV_per_atom": -0.118, "structure_is_from": "our own calculations"}, {"formula": "VFe7", "space_group": "I4/mmm", "share_of_atoms": 0.133, "formation_energy_eV_per_atom": -0.08, "structure_is_from": "our own calculations"}], "energy_above_that_mixture_meV_per_atom": 77}, "run_times": {"relaxation_and_ground_state": ["The learned potential PET-OMat, first guess at the structure, which DFT may not use (8 atoms): 11 s on 4 vCPUs (AMD EPYC).", "r²SCAN single point (8 atoms, 120 k-points, spin-polarised): 41 s on 4 vCPUs (AMD EPYC).", "r²SCAN relaxation, 3 runs (spin-polarised): from 15 s (8 atoms, 384 k-points, 6 steps) to 49 s (16 atoms, 160 k-points, 8 steps) on 16 vCPUs (AMD EPYC), summing to 98 s.", "r²SCAN single point, 14 runs (8 atoms, light settings): from 10 s (320 k-points) to 38 s (320 k-points, spin-polarised) on 4 vCPUs (AMD EPYC), summing to 6.1 min.", "r²SCAN single point, 17 runs (spin-polarised): from 10 s (16 atoms, 160 k-points, light settings) to 43 s (16 atoms, 200 k-points, light settings) on 16 vCPUs, summing to 6.8 min.", "r²SCAN single point with band energies (8 atoms, 800 k-points, bands at 327 k-points, spin-polarised): 26 s on 16 vCPUs (AMD EPYC).", "r²SCAN single point with density of states (8 atoms, 243 k-points, 1,944-point k-mesh for the density of states, spin-polarised): 28 s on 16 vCPUs (AMD EPYC).", "r²SCAN+SOC single point with density of states (8 atoms, 243 k-points, 1,944-point k-mesh for the density of states): 44 s on 16 vCPUs (AMD EPYC).", "Together these used 3.1 vCPU-hours."]}}